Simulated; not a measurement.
{"property": "binding of a point defect to a dislocation", "host": "GaP", "host_structure": "zinc-blende", "dislocation": "Lomer edge dislocation", "burgers_vector": "1/2⟨110⟩, 3.86 Å long", "line": "⟨110⟩", "glide_plane": "{001}", "core": "Ga core", "form": "5/7 ring (rings as seen along the line)", "defect": "Sn in place of Ga", "series": ["Substitutes for Ga, and its vacancy, at the Lomer edge dislocation (Ga core) in GaP, by defect", "Sn in place of Ga at the dislocations of GaP, by dislocation"], "definition": "The defect's energy in the perfect crystal less that at its best place found at the core, each over the same cell without it, so that a positive value means attraction. The defect is defined by the atoms added and removed, and may take any shape. The main value has the Fermi level at the middle of each method's own gap, and on each side the charge that HSE06 makes stable there, among those found. The cores' own bands keep their filling.", "cell": "A periodic cell of 560 atoms, 15.4 Å long along the line, has two straight dislocations of opposite sign. Each lies 19 Å from the nearest other, and the cell was strained to cancel its mean stress, except along the line. The two cores are chemically unlike, and can carry opposite charges, which shifts each one's electrostatic potential. One dislocation takes the defect.", "method": "Plane-wave PAW DFT in our DFT code, at 0 K, with no vibrations or spin–orbit coupling. Every run has a cutoff of 330 eV (the middle of its fade, and below the program's default for many elements) and Gaussian smearing of 0.01 eV. r²SCAN relaxed the structures, at its own lattice. The values in HSE06 and a dielectric-dependent r²SCAN hybrid (10.7% exact exchange, which is 1/ε∞ in r²SCAN) are single points on those. Each supercell's energy follows our DFT code's search for lower electronic states, magnetic ones included. The reference is a perfect supercell of 576 atoms with the same length along the line. Forces are under 0.02 eV/Å, at the k-point (¼, ¼, ¼). Charged cells have Kumagai and Oba's correction, with r²SCAN's static permittivity (a mean of 11.4), and the two cells are aligned by the potential at the atoms farthest from the cores. A charge counts only where our own test finds its carriers bound to the defect, and not spread through the cell or along a core. A carrier that only a hybrid's own relaxation would trap is missed.", "search": "At the core the learned potential PET-MAD made 54 relaxations, from unlike sites and from random leaps. At each charge of the main search another learned potential relaxed 32 starts. DFT relaxed 11 structures: the lowest of those and some sites picked for their strain or bonding, and at other charges its own lowest and some with a bond opened. The perfect crystal was searched likewise, with 4 in DFT.", "known_errors": "This kind of calculation missed its small check against measurements. In Si, r²SCAN binds neutral O 44% and neutral B 90% more strongly than measured, and neutral Au 53% more weakly, though measurements average over sites. A weaker check of sites, mostly against images of nitride alloys, passed with 9 of 10: in eight cases in GaN, AlN and diamond (four from one experiment) r²SCAN puts the solute on the observed side of the core, as its size alone would, and in GaN it picks the dislocation that gathers more Al, but not the one that gathers more Mg. Binding energies in other hosts, and the charge levels, are unchecked. In 15 repeats, a cell with 1.8 times the atoms changed r²SCAN's binding by 0.025 eV (3%) on average, and by up to 0.08 eV (20%) for a charged dopant in GaAs. In 5, a longer line changed it by 0.016 eV (1%) on average. In 29 random cases, two searches from different seeds, one twice as wide and neither with exchanges of atoms, gave main values within 0.05 eV in 25. For a vacancy and an interstitial in SiC they differed by 0.6 and 0.7 eV (19 and 66%). In 6 cases the energy at some charge differed by over 0.1 eV, so the other charges and the levels are less sure. On 67 bindings in 14 semiconductors, r²SCAN in VASP differed by 0.024 eV (2%) on average, and at most by 0.18 eV (43%), for Cu in InP. That leaves out five in which VASP ended in another spin state, and those in which it gave no value. In 58 tests of r²SCAN, PBEsol and RPBE on small cells, these settings gave forces within 0.5% of those at 600 eV with the default cores.", "doubts": ["A charged defect's binding here includes the electrostatic potential of a charged line, which depends on the distance to the other core, and in a real crystal on its screening.", "Some of these results are doubtful; see the notes after them."], "charge": {"at_the_core": 1, "in_the_perfect_crystal": 1}, "binding_energy_eV": {"r²SCAN": 0.93, "HSE06": 0.96, "dielectric-dependent r²SCAN hybrid": 0.96}, "agreement": "All find attraction. They span 0.03 eV, or 3% of their mean size.", "by_charge": {"+1": {"r²SCAN at the core": "3 P + 1 Ga at 2.47–2.61 Å, 0.0 μB", "r²SCAN in the perfect crystal": "4 P at 2.50 Å, 0.0 μB", "binding_eV": {"r²SCAN": 0.93, "HSE06": 0.96}}, "0": {"r²SCAN at the core": "4 P at 2.55–2.94 Å, 1.0 μB, but not stable while the clean core is neutral, so the core itself may hold these carriers", "r²SCAN in the perfect crystal": "leaves electrons in a band"}, "−1": {"r²SCAN at the core": "leaves electrons in a band", "r²SCAN in the perfect crystal": "leaves electrons in a band"}}, "charge_levels": {"about": "Transitions between the charges that count, in eV above the perfect crystal's valence edge, so with no shallow, hydrogen-like ones. HSE06 has only the charges that r²SCAN makes stable in or near its gap, at the core or in the crystal. The core's are given only within the window in which the clean core stays neutral, as judged by the clean array's bands and by opening a bond to trap two carriers.", "r²SCAN": {"crystal's_gap": 1.85, "in_the_perfect_crystal": "none found", "window": [0.34, 1.14], "at_the_core": "none found", "binding_eV_with_the_Fermi_level_at_the_window's_ends": [0.93, 0.93]}, "HSE06": {"crystal's_gap": 2.23, "in_the_perfect_crystal": "none found", "window": [0.5, 1.59], "at_the_core": "none found", "binding_eV_with_the_Fermi_level_at_the_window's_ends": [0.96, 0.96]}}, "by_place": {"about": "r²SCAN's binding at each unlike place that it relaxed, with the charge +1 there and in the perfect crystal. ", "columns": ["x from the core's middle (Å)", "y", "the clean site's volume (% over the crystal's)", "nearest atoms", "binding (eV)"], "rows": [[1.2, -1.7, 3.7, "3 P + 1 Ga at 2.47–2.61 Å", 0.93], [2.3, 1.3, 10.5, "4 P at 2.52–2.69 Å", 0.56], [0.0, 3.9, 11.0, "4 P at 2.55–2.60 Å", 0.54], [0.0, -4.5, -10.6, "4 P at 2.42–2.45 Å", 0.3], [-9.7, 7.0, 0.0, "4 P at 2.47–2.51 Å", -0.01, "between the dislocations"]]}, "structures_in_r²SCAN": {"about": "Of the main states. Atoms are given in Å from the guest, with z along the line, and at the core y normal to {001}. The crystal's nearest neighbours are 2.36 Å apart. A Löwdin charge depends on its basis, and suits only a comparison of the two places.", "clean_core": {"period_ang": 3.86, "in_7.71_ang_of_line": {"rings_of_3_4_5_or_7_atoms": {"5": 4, "7": 4}, "atoms_without_their_four_usual_neighbours": {"Ga bonded to 1 Ga and 3 P": 4}}, "shortest_and_longest_bonds_ang": {"Ga–P": [2.27, 2.62], "Ga–Ga": [2.42, 2.42]}, "least_and_greatest_bond_angle_deg": [99, 133]}, "at_the_core": {"ang_from_the_core's_middle": 2.1, "side": "the extra half-plane's (compressed)", "clean_site's_Voronoi_volume_percent_over_the_crystal's": 3.7, "clean_site's_neighbours": {"Ga": 1, "P": 3}, "electron's_potential_energy_at_the_clean_site_over_the_far_atoms'_eV": 1.03, "nearest_atoms": "3 P + 1 Ga at 2.47–2.61 Å", "ang_off_its_site": 0.07, "host_atoms_that_moved_over_0.3_bonds": 0, "Lowdin_charge_e": 0.45, "moment_added_to_the_cell_muB": 0.0, "charge_correction_eV": 0.06, "atoms": ["Sn 0.00 0.00 0.00", "P 1.74 1.75 0.00", "P 0.61 -1.34 -2.02", "P 0.61 -1.34 2.02", "Ga -2.60 -0.13 0.00", "Ga -1.17 -2.78 1.94", "Ga -1.17 -2.78 -1.94", "P -2.93 -1.32 1.96", "P -2.93 -1.32 -1.97", "Ga 1.19 3.02 1.96", "Ga 1.19 3.02 -1.96", "Ga 3.79 0.33 0.00", "Ga 0.04 -0.02 3.90", "Ga 0.04 -0.02 -3.90", "Ga 2.51 -2.60 -1.93", "Ga 2.51 -2.60 1.93", "P -1.16 -4.03 0.00"]}, "in_the_perfect_crystal": {"nearest_atoms": "4 P at 2.50 Å", "ang_off_its_site": 0.0, "host_atoms_that_moved_over_0.3_bonds": 0, "Lowdin_charge_e": 0.58, "moment_added_to_the_cell_muB": 0.0, "charge_correction_eV": 0.07, "atoms": ["Sn 0.00 0.00 0.00", "P 1.18 -0.83 -2.04", "P 1.18 -0.83 2.04", "P -2.35 -0.83 0.00", "P 0.00 2.50 0.00", "Ga -0.02 0.01 -3.91", "Ga -0.02 0.01 3.91", "Ga -3.38 0.01 -1.97", "Ga -3.38 0.01 1.97", "Ga -1.14 3.18 1.97", "Ga -1.14 3.18 -1.97", "Ga 2.28 3.18 0.00", "Ga 3.40 0.01 -1.94", "Ga -2.24 -3.21 0.00", "Ga 1.12 -3.21 -1.94", "Ga 1.12 -3.21 1.94", "Ga 3.40 0.01 1.94"]}}, "notes_on_the_results": {"doubts": ["So whatever happens over about 5 Å from a core may owe more to the cell than to a lone dislocation."]}, "run_times": ["r²SCAN relaxation of the host alone in the dipole's cell, with a search for lower electronic states, in our DFT code (560 atoms): 37 s on one H200.", "a search of a defect's sites and shapes, with the learned potential PET-MAD, 2 runs (560 to 576 atoms): 151 to 169 s each on 16 vCPUs (AMD EPYC).", "r²SCAN relaxation of the defect in the dipole's cell, with a search for lower electronic states, in our DFT code, 2 runs (560 atoms): 40 to 41 s each on one H100.", "r²SCAN relaxation of the defect in the dipole's cell, with a search for lower electronic states, in our DFT code, 9 runs (560 atoms): 43 to 222 s each on one H200.", "relaxations with a learned potential, and not DFT, 6 runs (560 to 576 atoms): 4 to 6 s each on one shared H100.", "HSE06 single point of the defect in the dipole's cell, with a search for lower electronic states, in our DFT code (560 atoms): 84 s on one H200.", "HSE06 single point of the host alone in the dipole's cell, with a search for lower electronic states, in our DFT code (560 atoms): 84 s on one H200.", "HSE06 single point of the defect in the dipole's cell, with a search for lower electronic states, in our DFT code (560 atoms): 93 s on one H100.", "r²SCAN relaxation of carriers that the clean core traps, in the dipole's cell, with a search for lower electronic states, in our DFT code (560 atoms): 41 s on one H200.", "HSE06 single point of carriers that the clean core traps, in the dipole's cell, with a search for lower electronic states, in our DFT code (560 atoms): 81 s on one H100.", "r²SCAN relaxation of carriers that the clean core traps, in the dipole's cell, with a search for lower electronic states, in our DFT code (560 atoms): 63 s on one H100.", "dielectric-dependent r²SCAN hybrid single point of the defect in the dipole's cell, with a search for lower electronic states, in our DFT code (560 atoms): 102 s on one H200.", "dielectric-dependent r²SCAN hybrid single point of the host alone in the dipole's cell, with a search for lower electronic states, in our DFT code (560 atoms): 104 s on one H200.", "r²SCAN relaxation of the host alone in the perfect supercell, with a search for lower electronic states, in our DFT code (576 atoms): 35 s on one H200.", "r²SCAN relaxation of the defect in the perfect supercell, with a search for lower electronic states, in our DFT code, 4 runs (576 atoms): 42 to 102 s each on one H200.", "HSE06 single point of the defect in the perfect supercell, with a search for lower electronic states, in our DFT code (576 atoms): 82 s on one H200.", "HSE06 single point of the host alone in the perfect supercell, with a search for lower electronic states, in our DFT code (576 atoms): 79 s on one H200.", "dielectric-dependent r²SCAN hybrid single point of the defect in the perfect supercell, with a search for lower electronic states, in our DFT code (576 atoms): 114 s on one H200.", "dielectric-dependent r²SCAN hybrid single point of the host alone in the perfect supercell, with a search for lower electronic states, in our DFT code (576 atoms): 112 s on one H200."]}